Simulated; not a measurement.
{"formula": "ScTaFeRu", "space_group": "F-43m", "property": "relaxed structure and formation energy", "method": {"name": "r²SCAN", "program": "dft", "known_error": "On magnetic metals in our tests, it missed measured formation enthalpies by 0.08 eV per atom and volumes by 2% on average. Its competing phases and elements may have used any of our builds. Put on one zero, their energies agreed within 0.13 meV per atom in nine of ten, but about one magnetic run in fifty ended in another state."}, "notes": ["A learned potential took the relaxation's first steps, and DFT finished it. No distortion of lower symmetry was looked for, except any that an order of spins or orbitals brings, so the crystal may be unstable against one.", "The values with spin–orbit coupling rest on a further run, with no atom moved and the spins started along c. All the others leave it out.", "The hull is built from a list of measured and predicted phases of these elements, in the same method. Most of those were relaxed by a learned potential and then loosely by DFT, which in a few left the potential's cell as it was.", "In our tests the cohesive energies of 22 transition metals missed by 0.4 eV per atom on average, and a compound carries its elements' errors in proportion.", "The states at the Fermi level are averaged over about 0.1 eV.", "Our list of phases has no other structure of this formula, so none was compared.", "r²SCAN puts the magnetic metals Cr, Fe and Co too low in energy beside many of their compounds, so one that has been made can seem unstable, most of all where that element is among its competing phases. In our tests, the formation energies of CoSb, Co₂P, Zr₂Co, HfCo₂, FeGe, FeSi and Cr₃Si lay about 0.1 to 0.2 eV per atom above measured ones, but those of Pt's alloys with Cr or Fe (CrPt₃, FePt, FePt₃ and Fe₃Pt) lay about as far below.", "r²SCAN can give a metal moments that are too large, or that the real one lacks, and can choose the wrong order."], "values": {"formation_energy_eV_per_atom": -0.315, "energy_above_hull_meV_per_atom": 89, "cohesive_energy_eV_per_atom": 6.05, "band_gap_eV": 0.0, "states_at_fermi_level_per_eV_per_atom": 0.25, "unenhanced_sommerfeld_coefficient_mJ_per_K2_per_mol_of_atoms": 0.6, "density_g_per_cm3": 10.48, "volume_Å3_per_atom": 15.16, "magnetic_order": "antiferromagnetic", "kind_of_order_is_decided_in_this_method": true, "net_moment_μB_per_formula_unit": 0.0, "formation_energy_with_spin_orbit_eV_per_atom": -0.32, "band_gap_with_spin_orbit_eV": 0.0, "states_at_fermi_level_with_spin_orbit_per_eV_per_atom": 0.24, "dimensions_of_bonding": 3, "is_polar": false, "nearest_neighbours_Å": {"Sc–Fe": 2.7, "Sc–Ru": 2.7, "Ta–Fe": 2.7}, "neighbours": {"Sc": "4 Fe at 2.70 Å, 4 Ru at 2.70 Å and 6 Ta at 3.12 Å", "Ta": "4 Fe at 2.70 Å, 4 Ru at 2.70 Å and 6 Sc at 3.12 Å", "Fe": "4 Ta at 2.70 Å, 4 Sc at 2.70 Å and 6 Ru at 3.12 Å", "Ru": "4 Sc at 2.70 Å, 4 Ta at 2.70 Å and 6 Fe at 3.12 Å"}, "lowest_mixture_of_other_formulas": [{"formula": "ScTaRu2", "space_group": "Fm-3m", "share_of_atoms": 0.394, "formation_energy_eV_per_atom": -0.68, "structure_is_from": "the Materials Project"}, {"formula": "Sc3TaFe8", "space_group": "R3m", "share_of_atoms": 0.375, "formation_energy_eV_per_atom": -0.159, "structure_is_from": "Alexandria"}, {"formula": "Ta5Ru", "space_group": "C2/m", "share_of_atoms": 0.144, "formation_energy_eV_per_atom": -0.229, "structure_is_from": "Alexandria"}, {"formula": "Sc2Ru", "space_group": "I4/mmm", "share_of_atoms": 0.086, "formation_energy_eV_per_atom": -0.506, "structure_is_from": "OQMD"}], "energy_above_that_mixture_meV_per_atom": 89}, "structure": {"cell": {"a": 6.237}, "sites": [["Sc", "4a", 0, 0, 0], ["Ta", "4b", 0.5, 0.5, 0.5], ["Fe", "4c", 0.25, 0.25, 0.25], ["Ru", "4d", 0.75, 0.75, 0.75]], "relaxed_in": "r²SCAN", "before_relaxation": {"source": "a calculated one from the Alexandria database", "space_group": "F-43m", "cell": {"a": 6.267}, "sites": [["Sc", "4a", 0, 0, 0], ["Ta", "4b", 0.5, 0.5, 0.5], ["Fe", "4c", 0.25, 0.25, 0.25], ["Ru", "4d", 0.75, 0.75, 0.75]]}}, "notes_on_the_results": {"notes": ["The formation energy is relative to hcp Sc (ferromagnetic in r²SCAN, unlike the real metal; the moments lower that metal by about 40 meV per Sc atom), bcc Ta, ferromagnetic bcc Fe and hcp Ru.", "It has no gap, as the valence and conduction bands overlap, by at least 0.56 eV.", "With spin–orbit coupling it has no gap, as the valence and conduction bands overlap by at least 0.47 eV. Without it there is none, as they overlap by at least 0.56 eV. The two overlaps come from different k-points, so a change in them needn't all be the coupling's."]}, "run_times": {"relaxation_and_ground_state": ["The learned potential PET-OMat, first guess at the structure, which DFT may not use (4 atoms): 10 s on 4 vCPUs (AMD EPYC).", "r²SCAN single point, 9 runs: from 5 s (4 atoms, 1,024 k-points, light settings) to 95 s (8 atoms, 720 k-points, spin-polarised) on 4 vCPUs, summing to 3.9 min.", "r²SCAN single point (8 atoms, 864 k-points, spin-polarised): 23 s on 16 vCPUs (Intel Xeon).", "r²SCAN relaxation, 7 runs (4 atoms): from 13 s to 28 s (both of those: 8×8×8 k-mesh, spin-polarised, 7 steps) on 4 vCPUs, summing to 2.4 min.", "r²SCAN relaxation, 3 runs (8 atoms, 256 k-points, spin-polarised, 7 steps): 25 to 37 s each on 16 vCPUs (Intel Xeon), summing to 93 s.", "r²SCAN single point, 2 runs (4 atoms, spin-polarised, light settings): 20 s (9×9×9 k-mesh) and 26 s (864 k-points) on 4 vCPUs (Intel Xeon).", "r²SCAN single point with band energies, 2 runs (8 atoms, 720 k-points, spin-polarised): 45 s (bands at 186 k-points) and 54 s (bands at 560 k-points) on 16 vCPUs (Intel Xeon).", "r²SCAN single point with band energies, 2 runs (8 atoms, 720 k-points, spin-polarised): 58 s (bands at 6 k-points) and 83 s (bands at 16 k-points) on 4 vCPUs (Intel Xeon).", "r²SCAN single point with density of states (8 atoms, 245 k-points, 1,960-point k-mesh for the density of states, spin-polarised): 14 s on 16 vCPUs (AMD EPYC).", "r²SCAN+SOC single point with density of states (8 atoms, 245 k-points, 1,960-point k-mesh for the density of states): 22 s on 16 vCPUs (AMD EPYC).", "r²SCAN+SOC single point with band energies (8 atoms, 245 k-points, bands at 13 k-points): 25 s on 16 vCPUs (Intel Xeon).", "Together these used 1.9 vCPU-hours."]}}